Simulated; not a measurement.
{"step": "SiFN(CH3)2* → N(CH3)2* + SiF*", "face": "NiSi(111)", "about": "Part of a network of reactions for the thermal atomic layer deposition of NiSi on itself. The slab was cut from the crystal at rev-vdW-DF2's lattice (a = 5.156, b = 3.364, c = 5.600 Å), and is 8.2 Å thick, with its lowest 57% of atoms held and Ni and Si outermost. In rev-vdW-DF2 it had the lowest surface energy, by only 1 to 3%, of 39 endings of 9 low-index faces that aren't polar, each in its smallest cell, at chemical potentials midway between those of the film's equilibria with its two neighbouring solids. In rev-vdW-DF2's tests of this slab with Cl, CO and an adatom, a finer k-mesh than the energies' moved an energy of adsorption by up to 0.01 eV (0.8%), a wider cell (where the site was the same) by 0.009 eV (0.7%), and more held layers by 0.03 eV (2.3%), where the percentages are of those energies' mean size.", "method": "Plane-wave PAW DFT in our DFT code. rev-vdW-DF2 made the structures and vibrations, from starts that learned potentials proposed, and r²SCAN+rVV10, optB88-vdW and RPBE are single points on those structures. optB88-vdW is close kin to rev-vdW-DF2, so their agreement shows little, and RPBE has no dispersion, so it binds large fragments too weakly. A star marks what is adsorbed. Each fragment is alone in its cell on a clean face, where a film that grows is crowded and rough. Energies are electronic, with no zero-point energy unless they say so. The slab is Ni42Si48, with its lowest 51 atoms held, in a cell of 1.16 nm² by 25 Å, with a dipole correction. Its k-mesh is 2×2 shifted for structures and 3×3 shifted for energies, which are extrapolated from a Gaussian smearing of 0.2 eV. Each energy had a search for lower electronic states. rev-vdW-DF2's also tested for a magnet, and the other methods have spin only where it found one. Wavenumbers are with the slab held still, so by the reduced mass the stretch of a bond to one of its atoms is too low, by up to about half where that atom is much the lighter. Reactants and products are each at their lowest found, and apart, from runs that aren't among those timed here. Atoms count as bonded within 1.22 times the sum of their covalent radii plus 0.1 Å, and hollows of different stacking aren't told apart.", "search": "The learned potential PET-MAD began 18 scans and 40 guesses with the bonds half made, and refined the lowest, which it also tried at 24 other places. Another learned potential climbed from 32 copies of the lowest tops. DFT tried 3 of the lowest paths, and a lower one may exist. Moves between sites and conformers are taken to be faster than the step. One calculator jumped between all these structures, which is the likely cause of any warning on its trajectory's energy.", "known_errors": ["Against 15 barriers of small molecules on Ru, Rh, Ir and NiAl, derived from measurements (three are those of functionals that match molecular beams, one of them RPBE), the mean absolute error was 0.41 eV (46% of the mean size) in rev-vdW-DF2, 0.50 (55%) in r²SCAN+rVV10, 0.35 (39%) in optB88-vdW and 0.16 (18%) in RPBE. On average rev-vdW-DF2 put the 7 from the gas 0.56 eV (77%) too low, the 5 splittings on the surface 0.29 eV (31%) too low and the 3 recombinations 0.28 eV (22%) too high. In rev-vdW-DF2, 29 differences between them of over 0.2 eV (0.87 on average) were 58% off, and 86% had the right sign. So rev-vdW-DF2 missed our pass mark (0.2 eV and 25%, with differences under 50% off and 85% right in sign). RPBE met it. Trends between faces are barely tested. No measured case had a halogen, a precursor or a large ligand, or was on Mo or a silicide.", "A random 162 steps were searched again on PET-MAD alone, about three times as hard and from another seed. In rev-vdW-DF2 its top was over 0.1 eV lower (about 14% of a typical barrier) in 24, and that much higher in 11. Only 10 of the lower ones were converged saddles that lead to the products, and those were at most 0.5 eV lower.", "As a test of the program alone, VASP made r²SCAN+rVV10 single points on the same structures for 1099 steps of smaller fragments without spin. Its barriers differed from our DFT code's by a mean 0.004 eV (0.6% of their mean size), and by at most 0.03."], "outcome": "The top is a saddle that was converged on DFT's forces, with a negative curvature along its mode. DFT relaxations from its two sides gave the structures before and after it. Those could stop at 0.05 eV/Å, so either may be a shelf and no true minimum.", "top_above_the_reactants_eV": {"rev-vdW-DF2": 0.57, "r²SCAN+rVV10": 0.71, "optB88-vdW": 0.54, "RPBE": 0.5, "range": "0.21 eV, 36% of their mean size (0.17 eV without RPBE)"}, "reaction_energy_eV": {"rev-vdW-DF2": -0.18, "r²SCAN+rVV10": -0.19, "optB88-vdW": -0.2, "RPBE": -0.49, "range": "0.31 eV, 117% of their mean size (0.02 eV without RPBE)", "signs": "agree"}, "rates": {"about": "By transition-state theory, at kT/h over the highest in free energy of the top and the two sides, with no tunnelling, diffusion or count of equivalent paths. Where two fragments meet, a constant is per site, and is to be multiplied by both coverages. The adsorbate's atoms vibrate harmonically on a rigid slab, with imaginary modes and those under 50 cm⁻¹ raised to that, which understates the entropy of what is loosely bound.", "°C": [200, 300, 400], "forward": {"rev-vdW-DF2_zero_point_change_to_the_top_eV": -0.04, "rev-vdW-DF2_prefactor_over_the_top_at_300_°C_per_s": "1.1e+13", "log10_rate_constant_per_s": {"rev-vdW-DF2": [7.3, 8.4, 9.1], "r²SCAN+rVV10": [5.9, 7.2, 8.1], "optB88-vdW": [7.7, 8.7, 9.4], "RPBE": [8.1, 9.0, 9.7], "range": [2.2, 1.8, 1.6], "range_without_RPBE": [1.8, 1.5, 1.3]}}, "backward": {"rev-vdW-DF2_zero_point_change_to_the_top_eV": 0.01, "rev-vdW-DF2_prefactor_over_the_top_at_300_°C_per_s": "3.6e+11", "log10_rate_constant_per_s": {"rev-vdW-DF2": [3.4, 4.8, 5.8], "r²SCAN+rVV10": [1.9, 3.6, 4.8], "optB88-vdW": [3.6, 5.0, 5.9], "RPBE": [1.0, 2.8, 4.1], "range": [2.6, 2.2, 1.8], "range_without_RPBE": [1.7, 1.4, 1.1]}}}, "in_rev-vdW-DF2": {"apart": {"SiFN(CH3)2*": "N to 1 Si; Si to 1 Ni and 2 Si", "N(CH3)2*": "N to 1 Si", "SiF*": "Si to 2 Ni and 3 Si"}, "along_the_path": {"before": {"eV_against_the_top_on_the_structures_mesh": -0.18, "parting_N5–Si10_Å": 1.93, "bonded": "N to 1 Si; Si to 1 Ni and 3 Si"}, "top": {"eV_against_the_top_on_the_structures_mesh": 0.0, "parting_N5–Si10_Å": 2.52, "bonded": "N to 1 Si; Si to 2 Ni and 3 Si"}, "after": {"eV_against_the_top_on_the_structures_mesh": -0.18, "parting_N5–Si10_Å": 3.5, "bonded": "N to 1 Si; Si to 2 Ni and 3 Si"}}, "at_the_top": {"bonds_to_the_slab_Å": {"N5–Si(s)": [1.85], "Si10–Si(s)": [2.38, 2.41, 2.56], "Si10–Ni(s)": [2.76, 2.81]}, "own_bonds_Å": {"C1–N5": 1.47, "N5–C6": 1.48, "Si10–F11": 1.63}, "bader_charge_e": -0.56, "bader_charges_e": {"C1": 0.3, "N5": -1.35, "C6": 0.29, "Si10": 0.97, "F11": -0.87}, "work_function_eV": {"clean": 4.92, "with_it": 4.62}, "d_band_centre_of_the_bonded_atoms_when_clean_eV": -2.1, "largest_move_of_a_slab_atom_Å": 0.31, "wavenumbers_cm-1": "127i 106 111 117 150 180 201 221 228 275 300 308 355 524 779 889 1013 1065 1102 1120 1197 1379 1406 1419 1426 1437 1444 2880 2898 2971 2975 3003 3012", "structure_Å": "C1 0.00 0.00 2.36; H2 0.57 0.93 2.55; H3 -0.30 -0.43 3.32; H4 -0.91 0.26 1.80; N5 0.81 -0.99 1.63; C6 1.84 -1.51 2.55; H7 2.48 -0.70 2.93; H8 1.33 -2.01 3.40; H9 2.47 -2.25 2.04; Si10 -0.72 -2.86 0.92; F11 -1.23 -2.74 2.46; Si(s) 1.48 -0.63 -0.06; Ni(s) 0.50 -2.23 -1.47; Si(s) -1.57 -1.27 -0.68; Si(s) -1.85 -4.87 -0.19; Ni(s) -3.30 -2.98 -0.20; Si(s) 1.24 -3.88 0.04"}}, "notes_on_the_results": {"doubts": ["SiFN(CH3)2* moves an atom of the slab by 0.8 Å, so it doesn't simply lie on the face as that was cut."]}, "run_times": ["a search for a fragment's poses with the learned potential PET-MAD (101 atoms): 850 s on 16 vCPUs (AMD EPYC).", "a search for a step's saddles with the learned potential PET-MAD (101 atoms): 1,809 s on 16 vCPUs (AMD EPYC).", "rev-vdW-DF2 search for a saddle and its ends in our DFT code, with the learned potential PET-MAD choosing the steps (101 atoms): 775 s on 16 vCPUs (AMD EPYC).", "rev-vdW-DF2 relaxation of a slab in our DFT code (90 atoms): 40 s on 16 vCPUs (AMD EPYC).", "rev-vdW-DF2 single point on a slab in our DFT code, with a search for lower electronic states, 3 runs (90 to 101 atoms): 27 to 592 s each on 16 vCPUs (AMD EPYC, Intel Xeon).", "r²SCAN+rVV10 single point on a slab in our DFT code, with a search for lower electronic states, 2 runs (90 to 101 atoms): 126 to 143 s each on 16 vCPUs (AMD EPYC).", "optB88-vdW single point on a slab in our DFT code, with a search for lower electronic states, 2 runs (90 to 101 atoms): 44 to 102 s each on 16 vCPUs (AMD EPYC).", "RPBE single point on a slab in our DFT code, with a search for lower electronic states, 2 runs (90 to 101 atoms): 29 to 43 s each on 16 vCPUs (AMD EPYC).", "searches for saddles and their ends with a learned potential, and not DFT (101 atoms): 41 s on one shared H100.", "rev-vdW-DF2 force constants of an adsorbate by finite differences in our DFT code, 2 runs (101 atoms): 372 to 556 s each on 16 vCPUs (AMD EPYC)."]}